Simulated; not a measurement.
{"material": "amorphous Si₂N₂O", "defect": "Cd in place of Si", "method": "These results are calculated by density functional theory, in the hybrid HSE06 unless a key names another functional. The film is modelled by 6 periodic cells, with no surface, which were chosen from 32 for a low energy, a wide gap and few dangling bonds. First the learned potential PET-MAD-S 1.6 quenched 1 from the melt at about 60 K/ps, with springs to keep hot anions from pairing; learned NEP potentials quenched 5 from the melt at about 4 K/ps and a chosen density, with springs against gas molecules, and the learned PET-MAD-S 1.6 annealed those. r²SCAN then aged each by keeping whichever of over 100 local disturbances lowered it, and r²SCAN+rVV10 relaxed it to zero stress. Plain r²SCAN then relaxed its atoms once more. Each site is a random Si atom of a cell. The film only relaxes about the defect, and isn't melted or annealed with it, so an impurity that was there during growth may be bonded otherwise. Our plane-wave PAW DFT code relaxed each charge at fixed volume and spin, first in r²SCAN (500 eV) from distorted starts and from the neighbouring charges' structures, and then in HSE06 (450 eV) from the best of those, at the k-point (¼, ¼, ¼), with Γ too for the band edges. Spin–orbit coupling and zero-point motion are left out. Charged cells have Kumagai and Oba's correction, and vertical levels that of Gake et al., both in our own code, with the film's dielectric constants from perturbation theory in r²SCAN, at Γ in one to three of its cells.", "known_error": "In our tests, mostly on vacancies, H and main-group guests in oxides and nitrides, a site's thermodynamic level in HSE06 moved by 0.05 eV in VASP at the same structures (root mean square), by 0.2 in a cell four times as large, and by 0.2 with 60% more starts, which moved a mean of six sites by 0.1. Most hardly moved, and a few by 1 eV or more. Those starts moved HSE06's vertical levels by 0.4 eV, and formation energies in both HSE06 and r²SCAN by 0.2, apart from two sites in Si₃N₄. Where we compared them, HSE06's gaps of such cells lay from about 1.5 eV under measured ones (SiO₂ and AlN) to about 1 over (Nb₂O₅), so whether a level near an edge is in a real film's gap isn't settled.", "check_against_measurements": "We found no measured level of an identified defect in an amorphous nitride. In HSE06, eleven vertical levels in amorphous oxides were 0.9 eV from measured absorption, photoemission and detrapping energies (root mean square), which misses our bar of 0.6, though an absorption also has the attraction that these leave out. The error in a change was 1.2 eV, against 2.1 for predicting none. HSE06's thermodynamic levels in two silicate glasses failed against redox potentials in melts: under 80% of pairs were in order, and changes were worse than predicting none. A melt compensates each charge and these cells don't, and the errors follow the defect's charge, by about 1 eV for each unit.", "warnings": [], "definitions": "A level is the Fermi level at which two relaxed charges are equal in energy, whatever barrier lies between them. A vertical level keeps the atoms of its first charge, and has no attraction between electron and hole. Each method's edges are its own highest filled and lowest empty levels of the same cell with nothing added. They can be tail states, and they and the film's own traps can lie on the miscoordinated atoms that a fast quench leaves. U is the level at which a charge gains an electron less that at which it loses one. It is given only at sites where every carrier is on or beside the defect, and the spin on the Cd changes in both steps with no bond between anions made or broken, so its mean needn't be the difference of the mean levels. A carrier counts as spread if under about half of it lies in a sphere of 15 atoms' volume. So small a cell can't hold a shallow, hydrogen-like state. A state with no unpaired electron is spin-restricted. Each method has its own state of each charge, which is the lowest that it found, except that one with a spread carrier has to be 0.7 eV lower to count, and one with a carrier trapped elsewhere 0.5 eV. Charges that weren't tried can be lower, as the film itself can trap further carriers. A bond is any contact within 0.45 Å of the covalent radii's sum that no third atom bridges at over 80°. Formation energies have the Fermi level at the method's own valence edge, and exchange atoms with hcp Cd and Si. They leave out what the glass itself gained, where undoing the defect shows a gain. If the Cd held all the change, its formal valence would be the charge plus 4. An atom's spin or share is that in its Voronoi cell.", "charges_tried": ["0", "−1", "−2"], "site": "5 of 6", "place_angstrom": [8.44, 3.68, 6.85], "bonds_of_the_Si_that_was_there_in_r2scan": "N at 1.71, N at 1.72, N at 1.72, N at 1.79 Å", "the_host_cells_atoms_by_number_of_bonds_in_r2scan": {"N": {"2": 1, "3": 41, "4": 2}, "O": {"2": 22}, "Si": {"4": 43, "5": 1}}, "structure_before_relaxing_made_from_the_r2scan_host": {"lattice_angstrom": [[11.337, 0.254, -0.166], [0.25, 10.984, -0.148], [-0.163, -0.148, 10.613]], "positions_angstrom": {"N1": [8.77, 9.13, 2.86], "N2": [8.17, 6.69, 4.06], "N3": [2.21, 6.44, 2.21], "N4": [10.74, 3.15, 1.56], "N5": [10.92, 9.67, 0.27], "N6": [0.51, 2.91, 10.1], "N7": [9.17, 7.46, 9.51], "N8": [11.46, 5.09, 3.51], "N9": [9.17, 4.62, 10.14], "N10": [5.64, 9.97, 2.73], "N11": [2.77, 4.83, 10.33], "N12": [8.68, 7.69, 6.68], "N13": [3.48, 1.18, 2.65], "N14": [6.34, 8.63, 5.38], "N15": [10.79, 10.63, 2.88], "N16": [7.32, 0.22, 6.13], "N17": [9.13, 4.55, 5.44], "N18": [8.39, 0.29, 0.86], "N19": [7.36, 4.24, 8.06], "N20": [2.13, 9.41, 2.17], "N21": [6.39, 2.25, 1.66], "N22": [6.63, 4.73, 0.22], "N23": [3.69, 10.61, 0.24], "N24": [2.83, 3.4, 8.26], "N25": [6.66, 5.74, 5.85], "N26": [4.66, 9.15, 8.93], "N27": [-0.02, 8.02, 7.86], "N28": [7.24, 9.33, 8.19], "N29": [7.6, 2.59, 5.81], "N30": [10.2, 1.32, 5.37], "N31": [10.31, 1.21, 9.96], "N32": [4.44, 4.2, 2.03], "N33": [9.78, 2.94, 7.61], "N34": [3.45, 2.3, 0.21], "N35": [5.73, 0.41, 10.11], "N36": [-0.3, 5.66, 1.09], "N37": [4.19, 8.08, 0.94], "N38": [4.15, 10.43, 4.59], "N39": [1.0, 0.55, 1.45], "N40": [5.65, 1.64, 4.31], "N41": [7.08, 4.03, 3.27], "N42": [8.21, 1.09, 3.54], "N43": [3.41, 0.74, 8.56], "N44": [2.04, 3.66, 2.07], "O45": [8.64, 6.83, 1.38], "O46": [0.62, 1.98, 3.82], "O47": [2.84, 9.79, 6.75], "O48": [6.75, 6.8, 8.35], "O49": [4.02, 7.91, 3.65], "O50": [6.67, 9.06, 0.22], "O51": [5.06, 2.29, 6.97], "O52": [0.52, 1.46, 7.72], "O53": [2.27, 8.54, 9.3], "O54": [2.73, 1.44, 6.12], "O55": [5.36, 10.58, 6.89], "O56": [0.43, 7.13, 10.02], "O57": [11.25, 7.84, 2.88], "O58": [0.29, 3.57, 5.98], "O59": [11.05, 6.5, 5.73], "O60": [10.46, 8.98, 5.14], "O61": [1.41, 10.69, 4.75], "O62": [4.72, 5.31, 7.98], "O63": [9.66, 9.9, 8.8], "O64": [2.25, 6.2, 8.05], "O65": [7.69, 2.3, 9.94], "O66": [6.42, 7.59, 2.35], "Si67": [3.5, 2.73, 1.89], "Si68": [10.39, 7.86, 6.36], "Si69": [8.01, 7.57, 2.63], "Si70": [0.58, 3.35, 2.93], "Si71": [7.11, 1.43, 0.35], "Si72": [10.76, 5.04, 5.11], "Si73": [2.3, 3.22, 9.9], "Si74": [8.93, 10.81, 2.35], "Si75": [6.29, 5.47, 7.53], "Si76": [9.74, 10.73, 10.17], "Si77": [7.59, 3.95, 9.79], "Si78": [2.58, -0.01, 1.77], "Si79": [4.69, 0.44, 3.59], "Si80": [3.08, 7.94, 2.29], "Si81": [6.16, 4.05, 1.64], "Si82": [10.33, 8.99, 3.55], "Si83": [6.17, 1.63, 5.98], "Si84": [0.15, 1.75, 0.7], "Si85": [1.32, 7.36, 8.69], "Si86": [10.75, 4.36, 0.34], "Si87": [8.49, 1.17, 5.27], "Si88": [0.49, 6.15, 2.53], "Si89": [9.52, 6.41, 0.11], "Si90": [6.78, 9.85, 6.6], "Si91": [10.94, 2.48, 6.42], "Si92": [6.19, 9.74, 9.46], "Si93": [2.82, 10.85, 5.51], "Si94": [10.83, 2.22, 8.73], "Si95": [7.42, 7.27, 5.51], "Si96": [6.92, 2.29, 3.3], "Si97": [4.01, 0.77, 10.15], "Si98": [7.69, 5.04, 4.53], "Si99": [-0.05, 0.58, 4.32], "Si100": [3.54, 8.89, 10.19], "Si101": [3.5, 2.04, 7.45], "Si102": [8.02, 7.8, 8.29], "Si103": [5.09, 9.05, 4.19], "Si104": [0.59, 9.96, 1.65], "Si105": [10.56, 8.5, 9.36], "Si106": [3.0, 5.06, 1.48], "Si107": [4.04, 10.19, 7.76], "Si108": [3.27, 5.05, 8.63], "Si109": [5.71, 8.76, 1.49], "Cd110": [8.44, 3.68, 6.85]}}, "gap_in_hse06_ev": 4.71, "gap_in_r2scan_ev": 3.81, "levels": [{"charges": "0/−1", "above_valence_edge_in_hse06_ev": 1.03, "below_conduction_edge_in_hse06_ev": 3.68, "above_valence_edge_in_r2scan_ev": 0.17, "notes_on_hse06": ["Here a carrier lies mainly on the film's atoms beyond the defect's first neighbours at charge 0 and −1, in a trap that the film has anyway or that the defect made."]}, {"charges": "−1/−2", "above_valence_edge_in_hse06_ev": 1.73, "below_conduction_edge_in_hse06_ev": 2.98, "above_valence_edge_in_r2scan_ev": 1.21, "notes_on_hse06": ["Here a carrier lies mainly on the film's atoms beyond the defect's first neighbours at charge −1, in a trap that the film has anyway or that the defect made."]}], "states_in_hse06": [{"charge": "0", "unpaired_electrons": 2, "carriers": "some trapped elsewhere in the film", "lowest_of_the_charges_tried_at_fermi_levels": "below 1.03 eV", "formation_energy_in_r2scan_ev": 7.32, "bonds_of_the_added_Cd": "N at 2.02, N at 2.10, N at 2.28, N at 2.31 Å", "atoms_with_most_spin": [{"atom": "N22", "spin": 0.81, "from_the_added_atom_angstrom": 4.5, "bonds": "Si at 1.70, Si at 1.73 Å"}, {"atom": "N17", "spin": 0.74, "from_the_added_atom_angstrom": 2.3, "bonds": "Si at 1.72, Si at 1.72, Cd at 2.31 Å"}, {"atom": "N2", "spin": 0.11, "from_the_added_atom_angstrom": 4.0, "bonds": "Si at 1.69, Si at 1.72, Si at 1.77 Å"}], "other_minima": [{"uncorrected_energy_over_this_in_hse06_ev": 0.72, "unpaired_electrons": 0, "carriers": "on or beside the defect"}, {"uncorrected_energy_over_this_in_hse06_ev": 0.99, "unpaired_electrons": 0, "carriers": "on or beside the defect"}], "unpaired_electrons_tried_in_either_method": [0, 2], "starts": {"HSE06": 4, "r²SCAN": 16}, "largest_force_ev_per_angstrom": 0.036, "relaxed_positions_of_atoms_that_moved_over_0.15_angstrom": {"N17": [9.17, 4.69, 5.05], "N19": [6.78, 4.26, 8.44], "N22": [6.72, 4.88, 0.54], "N29": [7.54, 2.65, 5.39], "N33": [9.93, 2.88, 7.72], "N41": [6.93, 4.09, 3.32], "O53": [2.38, 8.36, 9.2], "O62": [4.49, 5.63, 7.93], "O64": [1.95, 6.05, 8.01], "O65": [7.66, 2.37, 10.12], "Si75": [6.1, 5.56, 7.66], "Si81": [6.08, 3.99, 1.83], "Si94": [10.95, 2.11, 8.74], "Si96": [6.95, 2.31, 3.51], "Si108": [3.13, 5.08, 8.58], "Cd110": [8.35, 3.96, 7.08]}}, {"charge": "−1", "unpaired_electrons": 1, "carriers": "some trapped elsewhere in the film", "lowest_of_the_charges_tried_at_fermi_levels": "above 1.03 eV and below 1.73 eV", "formation_energy_in_r2scan_ev": 7.49, "correction_included_in_hse06_ev": 0.28, "bonds_of_the_added_Cd": "N at 2.04, N at 2.12, N at 2.24, N at 2.27 Å", "atoms_with_most_spin": [{"atom": "N22", "spin": 0.81, "from_the_added_atom_angstrom": 4.6, "bonds": "Si at 1.70, Si at 1.73 Å"}], "unpaired_electrons_tried_in_either_method": [1], "starts": {"HSE06": 3, "r²SCAN": 8}, "largest_force_ev_per_angstrom": 0.013, "relaxed_positions_of_atoms_that_moved_over_0.15_angstrom": {"N17": [9.24, 4.54, 5.03], "N19": [6.81, 4.25, 8.42], "N21": [6.39, 2.25, 1.82], "N22": [6.73, 4.86, 0.53], "N29": [7.48, 2.58, 5.41], "N33": [9.93, 2.89, 7.75], "O53": [2.36, 8.39, 9.21], "O62": [4.52, 5.6, 7.91], "O64": [1.99, 6.07, 8.03], "O65": [7.66, 2.36, 10.13], "Si75": [6.15, 5.54, 7.64], "Si81": [6.11, 3.99, 1.86], "Si94": [10.96, 2.11, 8.74], "Si96": [6.95, 2.33, 3.57], "Cd110": [8.36, 3.94, 7.0]}}, {"charge": "−2", "unpaired_electrons": 0, "lowest_of_the_charges_tried_at_fermi_levels": "above 1.73 eV", "formation_energy_in_r2scan_ev": 8.69, "correction_included_in_hse06_ev": 0.75, "bonds_of_the_added_Cd": "N at 2.04, N at 2.08, N at 2.22, N at 2.32 Å", "unpaired_electrons_tried_in_either_method": [0], "starts": {"HSE06": 1, "r²SCAN": 6}, "largest_force_ev_per_angstrom": 0.046, "relaxed_positions_of_atoms_that_moved_over_0.15_angstrom": {"N17": [9.24, 4.55, 5.02], "N19": [6.87, 4.25, 8.36], "N21": [6.38, 2.24, 1.82], "N22": [6.61, 4.84, 0.46], "N29": [7.49, 2.6, 5.41], "N33": [9.97, 2.88, 7.74], "N41": [6.95, 4.1, 3.33], "O52": [0.66, 1.36, 7.67], "O53": [2.35, 8.41, 9.22], "O62": [4.53, 5.59, 7.9], "O64": [2.02, 6.07, 8.06], "O65": [7.65, 2.37, 10.11], "Si75": [6.16, 5.53, 7.61], "Si77": [7.41, 4.01, 9.93], "Si81": [6.13, 4.04, 1.79], "Si94": [10.99, 2.1, 8.72], "Si96": [6.93, 2.35, 3.54], "Cd110": [8.43, 3.99, 7.01]}}]}